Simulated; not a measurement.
{"formula": "Cd0.875Ag0.125S", "space_group": "P6_3mc", "property": "random alloy", "of": {"alloy": "Cd1-xAgxS", "x": 0.125}, "method": {"name": "r²SCAN+rVV10 on a special quasirandom cell of 64 atoms, at 0 K and without the entropy of mixing", "program": "The DFT code, and icet 4.0 for the arrangement", "known_error": "We have no test on such alloys, and in our tests on eight alloys of two metals, the mixing energy missed the measured or fitted one by 17 meV per atom on average, and by 48 in Cu–Au."}, "notes": ["Cd and Ag differ by an odd number of valence electrons. The cell has no spin and no defect to compensate that, where a real alloy may trap or compensate its carriers.", "The cell holds only 4 Ag atoms, so it is a rough stand-in for a random alloy.", "The distances are means over each shared site's 4 nearest atoms.", "The formation energy is relative to hcp Cd, fcc Ag and orthorhombic S₈."], "values": {"mixing_energy_meV_per_atom": 23.1, "interaction_parameter_eV_per_shared_site": 0.422, "formation_energy_eV_per_atom": -0.645, "density_g_per_cm3": 4.83, "volume_Å3_per_atom": 24.72, "volume_above_vegards_law_percent": 0.3, "mean_nearest_neighbour_distances_Å": {"Cd–S": 2.53, "Ag–S": 2.49}}, "structure": {"cell": {"a": 4.116, "c": 6.739}, "sites": [[{"Cd": 0.875, "Ag": 0.125}, "2b", "1/3", "2/3", 0], ["S", "2b", "1/3", "2/3", 0.3749]], "relaxed_in": "r²SCAN+rVV10", "starting_structure": "one between the relaxed CdS and AgS, both begun in the structure of CdS, which is a measured one from the Crystallography Open Database"}, "ground_state": {"method": "r²SCAN+rVV10", "program": "dft", "energy_above_hull_meV_per_atom": 55}, "notes_on_the_results": {"notes": ["The cell has no gap in r²SCAN+rVV10, so HSE06 wasn't run.", "Among measured and predicted phases the hull is of CdS (P6_3mc), AgS2 (Pa-3) and Ag2S (P2_1/c), and lies 32 meV per atom below the end members in this structure, from which the mixing energy is taken.", "The mixing energy takes the end members on the cell's own k-points, and would be 23.0 meV per atom with them on their usual meshes. In our tests on small cells of metals, the k-points left errors of up to 4 meV per atom in the mixing energy.", "Neither end member was found to have moments, and the cell was calculated without spin. Another cell, which was started with parallel spins on Ag, gave a mixing energy of 23.1 meV per atom, at x = 0.125.", "The structure is the supercell's average, in CdS's symmetry, and the atoms lie up to 0.10 Å from its sites. A learned potential took the relaxation's first steps, and DFT finished it."]}, "run_times": {"this_property": ["r²SCAN+rVV10 single point, 2 runs (4 atoms): 6 s (144 k-points, spin-polarised) and 7 s (486 k-points) on 4 vCPUs (AMD EPYC).", "r²SCAN+rVV10 relaxation (4 atoms, 144 k-points, 5 steps): 4 s on 4 vCPUs (AMD EPYC 9R45).", "r²SCAN+rVV10 single point with band energies, 2 runs (4 atoms, 144 k-points): 6 s (bands at 3 k-points) and 7 s (bands at 64 k-points) on 4 vCPUs (AMD EPYC).", "The learned potential PET-MAD, first guess at the structure, which DFT may not use (4 atoms): 11 s on 4 vCPUs (AMD EPYC).", "r²SCAN+rVV10 single point, 11 runs: from 5 s (4 atoms, 405 k-points, light settings) to 17 s (4 atoms, 1,024 k-points) on 4 vCPUs (AMD EPYC), summing to 1.8 min.", "r²SCAN+rVV10 single point, 4 runs: from 7 s (8 atoms, 250 k-points, spin-polarised, light settings) to 3.0 min (64 atoms, 4×4×4 k-mesh) on 16 vCPUs (AMD EPYC), summing to 6.0 min.", "r²SCAN+rVV10 relaxation (4 atoms, 600 k-points, 5 steps): 11 s on 4 vCPUs (AMD EPYC).", "r²SCAN+rVV10 relaxation, 4 runs: from 14 s (4 atoms, 2,890 k-points, 5 steps) to 7.0 min (64 atoms, 3×3×3 k-mesh, spin-polarised, 4 steps) on 16 vCPUs (AMD EPYC), summing to 16 min.", "r²SCAN+rVV10 single point with band energies (4 atoms, 600 k-points, bands at 218 k-points): 13 s on 4 vCPUs (AMD EPYC).", "The learned potential PET-OMat, relaxations of the shaken end members, with the choice of their supercell (64 atoms): 36 s on 4 vCPUs (AMD EPYC).", "icet and the learned potential PET-OMat, search for a special quasirandom structure, and its relaxation to start DFT from (64 atoms): 46 s on 4 vCPUs (AMD EPYC).", "Together these used 6.2 vCPU-hours.", "Its runs, timed or not, include those on its pure end members."]}}